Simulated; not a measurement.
{"formula": "K2LiMgCl5", "space_group": "Cmc2_1", "property": "electric field gradients and quadrupole couplings", "method": {"name": "r²SCAN+rVV10", "program": "dft", "known_error": "In our tests on 74 crystals, 83 quadrupole couplings of various elements lay typically 10% from the measured ones, and within 25% four times in five, though small ones can be far off."}, "notes": ["The gradients are for atoms at rest. Vzz is the tensor's principal value of largest size. A coupling is the size of eQVzz/h, for the isotope's tabulated quadrupole moment Q (Stone, IAEA, INDC(NDS)-0833, 2021). A site's number counts its element's sites in the structure's order.", "The remaining notes are on the crystal's structure and ground state.", "The gap of a halide in r²SCAN+rVV10 is typically 25 to 35% too narrow, by our tests."], "caution": "Some of these results are doubtful; see the notes after them.", "values": {"sites": {"K1": {"Vzz_1e21_V_per_m2": -2.37, "asymmetry": 0.53, "isotope": "39K", "quadrupole_coupling_size_MHz": 3.45, "highest_NQR_line_MHz": 1.8}, "K2": {"Vzz_1e21_V_per_m2": -0.68, "asymmetry": 0.84, "isotope": "39K", "quadrupole_coupling_size_MHz": 0.986, "highest_NQR_line_MHz": 0.548}, "Li": {"Vzz_1e21_V_per_m2": 0.124, "asymmetry": 0.74, "isotope": "7Li", "quadrupole_coupling_size_MHz": 0.12, "highest_NQR_line_MHz": 0.065}, "Mg": {"Vzz_1e21_V_per_m2": -1.2, "asymmetry": 0.56, "isotope": "25Mg", "quadrupole_coupling_size_MHz": 5.75, "highest_NQR_line_MHz": 1.64}, "Cl1": {"Vzz_1e21_V_per_m2": 4.0, "asymmetry": 0.4, "Vzz_axis": "towards a neighbouring Mg", "isotope": "35Cl", "quadrupole_coupling_size_MHz": 7.9, "highest_NQR_line_MHz": 4.05}, "Cl2": {"Vzz_1e21_V_per_m2": -5.5, "asymmetry": 0.9, "Vzz_axis": "along b", "isotope": "35Cl", "quadrupole_coupling_size_MHz": 10.9, "highest_NQR_line_MHz": 6.13}, "Cl3": {"Vzz_1e21_V_per_m2": 3.76, "asymmetry": 0.77, "Vzz_axis": "along a", "isotope": "35Cl", "quadrupole_coupling_size_MHz": 7.42, "highest_NQR_line_MHz": 4.06}, "Cl4": {"Vzz_1e21_V_per_m2": 4.88, "asymmetry": 0.54, "Vzz_axis": "along b (towards a neighbouring Mg)", "isotope": "35Cl", "quadrupole_coupling_size_MHz": 9.65, "highest_NQR_line_MHz": 5.05}, "Cl5": {"Vzz_1e21_V_per_m2": -1.33, "asymmetry": 0.73, "Vzz_axis": "along a", "isotope": "35Cl", "quadrupole_coupling_size_MHz": 2.64, "highest_NQR_line_MHz": 1.43}}}, "structure": {"cell": {"a": 3.904, "b": 17.589, "c": 12.666}, "sites": [["K", "4a", 0, 0.1056, 0], ["K", "4a", 0, 0.1309, 0.3714], ["Li", "4a", 0, 0.4406, 0.2355], ["Mg", "4a", 0, 0.2097, 0.6591], ["Cl", "4a", 0, 0.0684, 0.6354], ["Cl", "4a", 0, 0.2825, 0.0272], ["Cl", "4a", 0, 0.307, 0.2935], ["Cl", "4a", 0, 0.3466, 0.6801], ["Cl", "4a", 0, 0.5005, 0.3927]], "relaxed_in": "r²SCAN+rVV10", "starting_structure": "a calculated one from the Alexandria database"}, "ground_state": {"method": "r²SCAN+rVV10", "program": "dft", "energy_above_hull_meV_per_atom": 20, "magnetic_order": "none"}, "notes_on_the_results": {"notes": ["By Löwdin's projections, Cl1's p orbital along the axis of Vzz holds 1.90 electrons, and the two across it 1.93 each on average; Cl2's p orbital along the axis of Vzz holds 1.96 electrons, and the two across it 1.91 each on average; Cl4's p orbital along the axis of Vzz holds 1.89 electrons, and the two across it 1.95 each on average. These counts move charge from anions to cations, so they compare only between sites with like neighbours, and to about 0.03 electron. In our tests an imbalance of under 0.2 electron followed the gradient poorly.", "Where the asymmetry is near 1, Vzz's sign and axis say little."]}, "run_times": {"this_property": ["r²SCAN+rVV10 single point with electric field gradients (18 atoms, 120 k-points): 7 s on 16 vCPUs (AMD EPYC).", "r²SCAN+rVV10 single point (18 atoms, 120 k-points): 20 s on 16 vCPUs (Intel Xeon).", "Together these used 7.2 vCPU-minutes."]}}